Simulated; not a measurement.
{"formula": "CaInGaF6", "space_group": "P312", "property": "large polarons", "method": {"name": "r²SCAN, by Fröhlich's model and Feynman's solution of it, from the band masses, the Born charges and the vibrations at Γ", "program": "dft", "known_error": "In our tests on six simple semiconductors and halides, the electrons' coupling lay within 20% of the value that follows from measurements in five (listed by Devreese, arXiv:cond-mat/0004497) and was half of it in CuCl (whose measured phonon we took from memory), and holes, edges of d or f bands and compounds of Pb, Bi or Po weren't tested."}, "notes": ["Spin–orbit coupling is left out. Where an edge is made of the levels of In, other than s levels, it can change that carrier's mass severalfold, and the other values change with the mass.", "Masses are in electron masses, at the polar phonons' energy from each band edge, and α is the Fröhlich coupling. The model leaves out short-range forces, which can trap a carrier whatever its α.", "Here k is in the reciprocal vectors of the cell that is given.", "The remaining notes are on the crystal's structure and ground state.", "The gap of a halide in r²SCAN is typically 25 to 35% too narrow, by our tests."], "caution": "Some of these results are doubtful; see the notes after them.", "values": {"electron_frohlich_coupling": 6.09, "electron_polaron_binding_meV": null, "electron_polaron_mass_m_e": null, "hole_frohlich_coupling": 10.1, "hole_polaron_binding_meV": null, "hole_polaron_mass_m_e": null, "mean_longitudinal_polar_phonon_meV": 29}, "structure": {"cell": {"a": 5.667, "c": 5.632}, "sites": [["Ca", "1a", 0, 0, 0], ["In", "1d", "1/3", "2/3", 0.5], ["Ga", "1e", "2/3", "1/3", 0], ["F", "6l", 0.3794, 0.0661, 0.8098]], "relaxed_in": "r²SCAN", "starting_structure": "a calculated one from the Alexandria database"}, "ground_state": {"method": "r²SCAN", "program": "dft", "energy_above_hull_meV_per_atom": 69, "magnetic_order": "none"}, "notes_on_the_results": {"notes": ["ε∞ is 2.42 and ε₀ is 12.6, and 1/ε∞ − 1/ε₀, as a mean over directions, is 0.332. The longitudinal polar modes that screen most lie between 10 and 64 meV. One mean stands for them only roughly.", "Electrons, at A: the conductivity mass is 0.59, and α uses ⟨√m⟩² = 0.60. Summed over the polar modes, α is 6.09, and with a mean phonon of 29 meV the length √(ħ/2mω) is 14.9 Å. The polaron is bound by 196 meV, and its mass is 4.7. The polaron's binding and mass count as no value, since so strongly coupled a carrier may well trap itself and hop, which a large polaron's model doesn't describe. Another valley at M, 0.07 eV further from the gap, is left out.", "Holes, at a point near k = (0.33, 0.33, 0.22): the conductivity mass is 1.6, and α uses ⟨√m⟩² = 1.6. Summed over the polar modes, α is 10.11, and with a mean phonon of 29 meV the length √(ħ/2mω) is 9.0 Å. The polaron is bound by 392 meV, and its mass is 200. The polaron's binding and mass count as no value, since so strongly coupled a carrier may well trap itself and hop, which a large polaron's model doesn't describe."]}, "run_times": {"this_property": ["r²SCAN DFPT Γ-point phonons, permittivity and Born charges with their ground state (9 atoms, 4×4×4 k-mesh, further k-points of its own for the field's response): 9 s on 16 vCPUs (AMD EPYC).", "r²SCAN single point with band energies, 5 runs (9 atoms, 4×4×4 k-mesh): from 7 s (bands at 1 k-point) to 20 s (bands at 56 k-points) on 4 vCPUs (Intel Xeon), summing to 62 s.", "r²SCAN single point with band energies (9 atoms, 4×4×4 k-mesh, bands at 196 k-points): 19 s on 16 vCPUs (Intel Xeon).", "Together these used 12 vCPU-minutes."]}}